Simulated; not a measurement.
{"formula": "LiEuGe2", "space_group": "Pnma", "property": "magnetic moments under pressure", "method": {"name": "r²SCAN, from cells of slightly less and more volume with the shape and atoms relaxed, at 0 K", "program": "dft", "known_error": "In our tests of r²SCAN on three strongly magnetic metals, the net moment's fall with pressure was within 12% of the measured one in two of them, but three times too small in YFe₂, and in 29 crystals whose d ln m/d ln V was 1 or more, another meta-GGA found no magnetic order in half, and typically differed by a factor of two in the rest."}, "notes": ["The remaining notes are on the crystal's structure and ground state.", "r²SCAN puts Eu's filled 4f levels too high, which narrows the gap of a compound of divalent Eu or closes it, and its volume can be 5% too small.", "A non-collinear magnetic order, of which none was calculated, may be lower.", "r²SCAN can choose the wrong magnetic order in a metal."], "values": {"log_moment_slope_with_log_volume": 0.05, "hydrostatic_bulk_modulus_GPa": 45.2}, "structure": {"cell": {"a": 8.027, "b": 3.959, "c": 10.832}, "sites": [["Li", "4c", 0.0059, 0.25, 0.1103], ["Eu", "4c", 0.3659, 0.25, 0.8657], ["Ge", "4c", 0.2736, 0.25, 0.5661], ["Ge", "4c", 0.3376, 0.25, 0.1794]], "relaxed_in": "r²SCAN", "starting_structure": "a measured one from the Crystallography Open Database"}, "ground_state": {"method": "r²SCAN", "program": "dft", "energy_above_hull_meV_per_atom": 0, "magnetic_order": "antiferromagnetic"}, "notes_on_the_results": {"notes": ["With 2% less and more volume (steps of 0.02 in ln V), and the shape and atoms relaxed, in the same magnetic order, the pressure changes by +0.94 and −0.87 GPa, which is a bulk modulus of 45.2 GPa. Each 1% of volume changes a by 0.50%, b by 0.20% and c by 0.30%.", "The integral of the spin density's size, which is 1.77 μB per atom, changes by −0.09% when squeezed and by +0.09% when stretched, so d ln m/d ln V is 0.05."]}, "run_times": {"this_property": ["r²SCAN relaxation in a fixed cell, 7 runs (32 atoms, 144 k-points, spin-polarised): from 1.8 min (1 step) to 3.8 min (4 steps) on 16 vCPUs (AMD EPYC), summing to 21 min."]}}